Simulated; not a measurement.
{"formula": "Ni2SbTe2", "space_group": "P6_3/mmc", "property": "relaxed structure and formation energy", "method": {"name": "r²SCAN+rVV10", "program": "dft", "known_error": "On layered crystals in our tests, it missed measured formation enthalpies by 0.08 eV per atom and volumes by 1.9% on average. Its competing phases and elements may have used any of our builds. Put on one zero, their energies agreed within 0.13 meV per atom in nine of ten, but about one magnetic run in fifty ended in another state."}, "notes": ["A learned potential took the relaxation's first steps, and DFT finished it. No distortion of lower symmetry was looked for, except any that an order of spins or orbitals brings, so the crystal may be unstable against one.", "The values with spin–orbit coupling rest on a further run, with no atom moved. All the others leave it out.", "The hull is built from a list of measured and predicted phases of these elements, in the same method. Most of those were relaxed by a learned potential and then loosely by DFT, which in a few left the potential's cell as it was.", "In our tests the cohesive energies of 22 transition metals missed by 0.4 eV per atom on average, and a compound carries its elements' errors in proportion.", "The states at the Fermi level are averaged over about 0.1 eV.", "The formation energy is relative to ferromagnetic fcc Ni, rhombohedral Sb and trigonal Te.", "Our list of phases has no other structure of this formula, so none was compared."], "structure": {"cell": {"a": 3.889, "c": 15.902}, "sites": [["Ni", "4e", 0, 0, 0.1675], ["Sb", "2c", "1/3", "2/3", 0.25], ["Te", "4f", "1/3", "2/3", 0.5914]], "relaxed_in": "r²SCAN+rVV10", "before_relaxation": {"source": "a measured one from the Crystallography Open Database", "space_group": "P6_3/mmc", "cell": {"a": 3.909, "c": 15.682}, "sites": [["Ni", "4e", 0, 0, 0.1657], ["Sb", "2c", "1/3", "2/3", 0.25], ["Te", "4f", "1/3", "2/3", 0.587]]}}, "values": {"formation_energy_eV_per_atom": -0.285, "energy_above_hull_meV_per_atom": 0, "cohesive_energy_eV_per_atom": 3.81, "band_gap_eV": 0.0, "states_at_fermi_level_per_eV_per_atom": 0.43, "unenhanced_sommerfeld_coefficient_mJ_per_K2_per_mol_of_atoms": 1.01, "density_g_per_cm3": 7.88, "volume_Å3_per_atom": 20.83, "magnetic_order": "none", "formation_energy_with_spin_orbit_eV_per_atom": -0.281, "band_gap_with_spin_orbit_eV": 0.0, "states_at_fermi_level_with_spin_orbit_per_eV_per_atom": 0.41, "dimensions_of_bonding": 2, "is_polar": false, "nearest_neighbours_Å": {"Ni–Te": 2.55, "Ni–Sb": 2.6}, "neighbours": {"Ni": "3 Te at 2.55 Å, 3 Sb at 2.60 Å and 1 Ni at 2.62 Å", "Sb": "6 Ni at 2.60 Å", "Te": "3 Ni at 2.55 Å"}, "shortest_distances_of_other_pairs_Å": {"Sb–Sb": 3.89}, "lowest_mixture_of_other_formulas": [{"formula": "NiTe2", "space_group": "P-3m1", "share_of_atoms": 0.6, "formation_energy_eV_per_atom": -0.245, "structure_is_from": "the Materials Project"}, {"formula": "NiSb", "space_group": "P6_3/mmc", "share_of_atoms": 0.4, "formation_energy_eV_per_atom": -0.273, "structure_is_from": "the Materials Project"}], "energy_above_that_mixture_meV_per_atom": -29}, "measured": ["Measured at an unlisted temperature: a = 3.909 Å and c = 15.682 Å (Laufek et al., The Canadian Mineralogist, 2007; COD 9010633). The relaxed volume is 0.4% larger. In the measured cell, the relaxed fractional coordinates put every atom within 0.07 Å of its measured place.", "Measured: volume 20.75 Å³/atom (diffraction).", "Measured: volume 20.63 Å³/atom (diffraction)."], "notes_on_the_results": {"notes": ["Through its 3 Te, Ni shares corners with 6 Ni (Ni–Te–Ni 99°). That count leaves out Sb.", "The strongest bonds, judged by their lengths, form layers, and the shortest contact between those is Te–Te at 3.67 Å.", "The relaxed crystal is itself among the listed phases, one from the Materials Project, and the Materials Project or the COD lists a sample in its space group.", "No lower state came from starting with parallel or opposed spins."]}, "run_times": {"relaxation_and_ground_state": ["r²SCAN+rVV10 single point, 9 runs (10 atoms): from 14 s to 98 s (both of those: 243 k-points, spin-polarised, light settings) on 4 vCPUs, summing to 5.3 min.", "r²SCAN+rVV10 single point (20 atoms, 150 k-points, spin-polarised, light settings): 20 s on 16 vCPUs (Intel Xeon).", "r²SCAN+rVV10 single point (20 atoms, 150 k-points, spin-polarised, light settings): 3 s on one H100 GPU.", "r²SCAN+rVV10 relaxation (10 atoms, 300 k-points, 7 steps): 12 s on 16 vCPUs (AMD EPYC).", "r²SCAN+rVV10 relaxation (10 atoms, 676 k-points, 5 steps): 4 s on one H100 GPU.", "r²SCAN+rVV10 single point with band energies (10 atoms, 300 k-points, bands at 123 k-points): 19 s on 4 vCPUs (AMD EPYC 9R45).", "r²SCAN+rVV10 single point with density of states (10 atoms, 128 k-points, 1,024-point k-mesh for the density of states): 30 s on 4 vCPUs (Intel Xeon Platinum 8488C).", "r²SCAN+rVV10+SOC single point with density of states (10 atoms, 128 k-points, 1,024-point k-mesh for the density of states): 64 s on 4 vCPUs (Intel Xeon 6975P-C).", "Together these used 37 vCPU-minutes and 7 s of an H100."]}}